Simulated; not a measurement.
{"formula": "C4H2N5NaO", "space_group": "P2_1/c", "property": "relaxed structure and formation energy", "method": {"name": "r²SCAN+rVV10", "program": "dft", "known_error": "On molecular and organic crystals with hydrogen in our tests, none with a Hubbard U, it put 14 formation energies 0.1 eV per atom below their measured enthalpies, and made volumes 5% too small, on average. Its competing phases and elements may have used any of our builds. Put on one zero, their energies agreed within 0.13 meV per atom in nine of ten, but about one magnetic run in fifty ended in another state."}, "notes": ["The hull is built from a list of measured and predicted phases of these elements, in the same method. Most of those were relaxed by a learned potential and then loosely by DFT, which in a few left the potential's cell as it was.", "An organic compound can lie far above the hull and still keep, since its bonds change only over high barriers.", "The groups are judged by their atoms' distances, and leave out bonds to metals.", "A label such as C1 counts that element's sites, in the structure's order.", "The formation energy is relative to bcc Na, graphite, O₂ molecules, N₂ molecules and H₂ molecules.", "Our list of phases has no other structure of this formula, so none was compared.", "The gap in r²SCAN+rVV10 is typically 20 to 30% too narrow, by our tests."], "structure": {"cell": {"a": 3.569, "b": 20.327, "c": 9.602, "beta": 97.94}, "sites": [["Na", "4e", 0.1497, 0.1215, 0.1951], ["C", "4e", 0.0269, 0.1306, 0.7035], ["C", "4e", 0.0873, 0.1263, 0.5622], ["C", "4e", 0.111, 0.0853, 0.8133], ["C", "4e", 0.2661, 0.0219, 0.8105], ["O", "4e", 0.3789, 0.6935, 0.3482], ["N", "4e", 0.0094, 0.113, 0.9303], ["N", "4e", 0.1231, 0.684, 0.7416], ["N", "4e", 0.1298, 0.6718, 0.6069], ["N", "4e", 0.1416, 0.1224, 0.4466], ["N", "4e", 0.3911, 0.5304, 0.3057], ["H", "4e", 0.3025, 0.7365, 0.3074], ["H", "4e", 0.3457, 0.6978, 0.4472]], "relaxed_in": "r²SCAN+rVV10", "before_relaxation": {"source": "a measured one from the Crystallography Open Database", "space_group": "P2_1/c", "cell": {"a": 3.677, "b": 20.469, "c": 9.622, "beta": 97.36}, "sites": [["Na", "4e", 0.166, 0.1226, 0.1932], ["C", "4e", 0.0353, 0.1294, 0.7029], ["C", "4e", 0.0925, 0.125, 0.5597], ["C", "4e", 0.122, 0.0856, 0.8117], ["C", "4e", 0.2783, 0.022, 0.8092], ["O", "4e", 0.3596, 0.6928, 0.3456], ["N", "4e", 0.0245, 0.1129, 0.9294], ["N", "4e", 0.1131, 0.6826, 0.7437], ["N", "4e", 0.1172, 0.671, 0.608], ["N", "4e", 0.1407, 0.1209, 0.4452], ["N", "4e", 0.3994, 0.5291, 0.3052], ["H", "4e", 0.3148, 0.7317, 0.3114], ["H", "4e", 0.356, 0.6942, 0.4335]]}}, "values": {"formation_energy_eV_per_atom": -0.13, "energy_above_hull_meV_per_atom": 321, "cohesive_energy_eV_per_atom": 5.01, "band_gap_eV": 4.18, "gap_is_direct": false, "least_direct_gap_eV": 4.26, "density_g_per_cm3": 1.53, "volume_Å3_per_atom": 13.27, "magnetic_order": "none", "covalent_groups_of_non_metals_per_formula_unit": {"C4N5": 1, "H2O": 1}, "dimensions_of_bonding": 2, "is_polar": false, "nearest_neighbours_Å": {"O–H": 0.98, "C–N": 1.16, "N–N": 1.32, "Na–O": 2.31}, "neighbours": {"Na": "2 O at 2.31 and 2.38 Å and 4 N at 2.42 to 2.68 Å [NaO₂N₄ octahedron, uneven bonds, angles 80 to 107°; 1 more N at 3.11 Å]", "C1 and C3": "1 N at 1.35 Å and 2 C at 1.40 to 1.41 Å", "C2 and C4": "1 N at 1.16 Å and 1 C at 1.40 to 1.41 Å (N–C–C 179°)", "O": "2 H at 0.98 Å (104° apart) and 2 Na at 2.31 and 2.38 Å (Na–O–Na 99°)", "N1": "1 N at 1.32 Å, 1 C at 1.35 Å (N–N–C 107°) and 1 Na at 2.53 Å", "N2": "1 N at 1.32 Å and 1 C at 1.35 Å (N–N–C 107°)", "N3": "2 N at 1.32 Å (112° apart)", "N4": "1 C at 1.16 Å and 1 Na at 2.42 Å", "N5": "1 C at 1.16 Å and 2 Na at 2.47 and 2.68 Å", "H1 and H2": "1 O at 0.98 Å, facing 1 N at 1.82 to 1.88 Å (O–H···N 152 to 174°)"}, "shortest_distances_of_other_pairs_Å": {"Na–Na": 3.57}, "lowest_mixture_of_other_formulas": [{"formula": "C3H6N6", "space_group": "P2_1/c", "share_of_atoms": 0.385, "formation_energy_eV_per_atom": -0.23}, {"formula": "NaCON", "space_group": "R-3c", "share_of_atoms": 0.308, "formation_energy_eV_per_atom": -1.156, "structure_is_from": "our own calculations"}, {"formula": "N2", "space_group": "P4_2/mnm", "share_of_atoms": 0.154, "formation_energy_eV_per_atom": -0.047, "structure_is_from": "the Materials Project"}, {"formula": "C", "share_of_atoms": 0.154}], "energy_above_that_mixture_meV_per_atom": 321}, "measured": ["Measured at 200 K: a = 3.677 Å, b = 20.469 Å, c = 9.622 Å and β = 97.36° (Inorganic Chemistry, 2009; COD 4301452). The relaxed volume is 3.9% smaller. In the measured cell, the relaxed fractional coordinates put every atom but H within 0.08 Å of its measured place, and every H within 0.16 Å. A measured place of H is often rough, above all where it was found with X-rays, which hardly see H and put it too near the atom that it is bonded to.", "Measured: volume 13.81 Å³/atom (200 K, diffraction)."], "notes_on_the_results": {"notes": ["DFT reaches this structure both by itself and after a learned potential has taken the relaxation's first steps. No distortion of lower symmetry was looked for, except any that an order of spins or orbitals brings, so the crystal may be unstable against one.", "Through its 2 O and 4 N, Na shares edges with 2 Na. That count leaves out C.", "The strongest bonds, judged by their lengths, form layers, and the shortest contact between those is N–H at 1.82 Å. Between atoms other than H it is O–N at 2.80 Å.", "The relaxed crystal is itself among the listed phases, and the Materials Project or the COD lists a sample in its space group.", "No moments survive from a start with parallel spins.", "The band gap is indirect, from a point near k = (0.33, 0, 0.23) to the zone-boundary point k = (0, 0, 0.5). The least direct gap lies at a point near k = (0.03, 0.08, 0.28). Here k is in the reciprocal axes of the conventional cell."]}, "run_times": {"relaxation_and_ground_state": ["The learned potential PET-MAD, first guess at the structure, which DFT may not use (52 atoms): 18 s on 4 vCPUs (Intel Xeon).", "r²SCAN+rVV10 single point, 2 runs (52 atoms, 16 k-points, spin-polarised): 16 to 21 s each on 16 vCPUs (AMD EPYC).", "r²SCAN+rVV10 relaxation, 3 runs (52 atoms): from 26 s (10 k-points, 11 steps) to 79 s (16 k-points, 12 steps) on 16 vCPUs (AMD EPYC), summing to 2.2 min.", "r²SCAN+rVV10 single point with band energies, 2 runs (52 atoms, 16 k-points): 17 s (bands at 32 k-points) and 18 s (bands at 42 k-points) on 16 vCPUs (AMD EPYC).", "Together these used 56 vCPU-minutes."]}}